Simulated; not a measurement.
{"formula": "CePtSi", "space_group": "I4_1md", "property": "plasma frequency and Fermi velocity", "method": {"name": "r²SCAN", "program": "The DFT code and BoltzTraP2 26.3.1", "known_error": "In our tests on 28 metals, its plasma frequencies missed the measured ones by 13% in the median and were mostly too high, most of all in the magnets Fe and FeSn, at 1.7 and 2.6 times the measured."}, "notes": ["BoltzTraP2 interpolated the bands from 868 irreducible k-points. The sums over the Fermi surface are at 300 K, without spin–orbit coupling, averaged over magnetic domains. The plasma frequency is Drude's, unscreened. All electrons are taken to have one mean free path λ, which isn't calculated. Correlations that make electrons heavier are left out.", "These are the figures of the magnetic order that is given, and can change much with that order.", "Where Ce's 4f states lie at the Fermi level, their correlation can make the real velocity and plasma frequency far lower.", "The remaining notes are on the crystal's structure and ground state.", "r²SCAN leaves the 4f electron of trivalent Ce at the Fermi level, which can make an insulator a metal. A partly filled 4f shell has several states in r²SCAN, and a calculation can end in one that is up to 0.1 eV per atom above the lowest.", "r²SCAN can give a metal moments that are too large, or that the real one lacks, and can choose the wrong order."], "caution": "The crystal's structure or ground state is in some doubt; see the notes after the results.", "structure": {"cell": {"a": 4.195, "c": 14.569}, "sites": [["Ce", "4a", 0, 0, 0], ["Pt", "4a", 0, 0, 0.4127], ["Si", "4a", 0, 0, 0.5799]], "relaxed_in": "r²SCAN", "starting_structure": "a calculated one from the Materials Project"}, "values": {"plasma_frequency_eV": 1.52, "rms_fermi_velocity_1e5_m_per_s": 1.41, "resistivity_times_mean_free_path_1e-16_ohm_m2": 33.7, "lowest_plasma_frequency_eV": 1.27, "highest_plasma_frequency_eV": 1.63, "resistivity_times_mean_free_path_along_best_axis_1e-16_ohm_m2": 29.9, "resistivity_times_mean_free_path_along_worst_axis_1e-16_ohm_m2": 45.2}, "ground_state": {"method": "r²SCAN", "program": "dft", "energy_above_hull_meV_per_atom": 0, "magnetic_order": "antiferromagnetic", "kind_of_order_is_decided_in_this_method": false}, "notes_on_the_results": {"notes": ["The plasma frequency is 1.63 eV in the ab plane and 1.27 along c, with a root mean square of 1.52. On their own k-mesh, these sums have 0.95 states per eV and atom at the Fermi level.", "The resistivity times λ is 29.9 × 10⁻¹⁶ Ω m² in the ab plane and 45.2 along c, with a harmonic mean of 33.7.", "The remaining notes are on the crystal's structure and ground state.", "The magnetic order is undecided, since the lowest states are too close to rank with confidence."]}, "run_times": {"this_property": ["r²SCAN single point with band energies, 9 runs (24 atoms, 200 k-points, spin-polarised): from 29 min (bands at 128 k-points) to 47 min (bands at 289 k-points) on 16 vCPUs (AMD EPYC), summing to 5.9 h.", "BoltzTraP2, band interpolation and Boltzmann transport, 4 runs (24 atoms, 30 bands): from 7 s (320 irreducible k-points) to 11 s (868 irreducible k-points) on 4 vCPUs, summing to 35 s.", "Together these used 94 vCPU-hours."]}}